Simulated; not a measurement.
{"formula": "Y4ScIr5", "space_group": "P4/mmm", "property": "orbital make-up of the electronic states", "method": {"name": "r²SCAN, with Löwdin's projections of the states", "program": "our DFT code", "known_error": "In our tests on 61 crystals, our DFT code and VASP agreed within 0.05 eV on a centre and 1 point on a share nine times in ten, but another choice of orbitals often changes a share by 10 to 60% of itself, and typically moves a centre by 0.1 eV, or by 0.3 for an early metal's d and 0.7 for a metal's p."}, "notes": ["Our DFT code projects the states on free atoms' orbitals, made orthogonal by Löwdin's method, and our own script averages over energy, so counts and shares are approximate.", "A shell's centre is the mean energy of the middle 80% of its filled states, over all its element's atoms, and its marks are the means around their 10% and 90% points. Its count includes its share of the bonds, so a formally empty shell has one too.", "Energies are from the Fermi level, and states are counted down to −12 eV, or −17 for Y 4d and Sc 3d. A shell may have gaps between its marks, so its centre is a mean and needn't be a level. Weight in a distant band can pull a mark far out, and the centre too.", "Densities of states are of both spins, and are converged to about 5%, except beside narrow peaks and in dips. Those at the Fermi level are averaged over about 0.1 eV, so beside a steep edge they take in its tail.", "The rest of the states lies in shells that aren't named, such as most elements' outer s, or in no orbital, as between the atoms. Most metals' empty p shells aren't projected on, so their neighbours' counts and shares take in part of that weight.", "The d shells of Y and Sc are wide enough to take in part of the neighbours' states, so their weight in the filled states and at the Fermi level can be too high.", "These states are calculated without spin–orbit coupling, which would split Ir 5d."], "values": {"filled_shells": {"Y 4d": {"electrons_per_atom": 2.1, "centre_eV": -2.85, "lower_mark_eV": -4.5, "upper_mark_eV": -0.9}, "Sc 3d": {"electrons_per_atom": 1.8, "centre_eV": -2.79, "lower_mark_eV": -4.5, "upper_mark_eV": -0.9}, "Ir 5d": {"electrons_per_atom": 8.1, "centre_eV": -2.59, "lower_mark_eV": -3.9, "upper_mark_eV": -1.4}}, "states_at_the_fermi_level_per_eV_per_atom": 0.29, "mean_states_per_eV_per_atom_in_ranges_from_the_fermi_level": {"−1.5 to 0 eV": 0.51, "−0.3 to 0 eV": 0.31, "0 to 0.3 eV": 0.31, "0 to 1.5 eV": 0.54}, "shares_at_the_fermi_level_percent": {"Ir 5d": 54, "Y 4d": 19, "Sc 3d": 5, "the rest": 22}, "states_at_the_fermi_level_per_eV_per_atom_of_its_element": {"Y 4d": 0.14, "Sc 3d": 0.14, "Ir 5d": 0.31}}, "structure": {"cell": {"a": 3.324, "c": 17.401}, "sites": [["Y", "2g", 0, 0, 0.1937], ["Y", "2g", 0, 0, 0.3979], ["Sc", "1a", 0, 0, 0], ["Ir", "1d", 0.5, 0.5, 0.5], ["Ir", "2h", 0.5, 0.5, 0.0888], ["Ir", "2h", 0.5, 0.5, 0.2951]], "relaxed_in": "r²SCAN", "starting_structure": "a calculated one from the Alexandria database"}, "ground_state": {"method": "r²SCAN", "program": "our DFT code", "energy_above_hull_meV_per_atom": 18, "magnetic_order": "none"}, "notes_on_the_results": {"notes": ["Within 1.5 eV of the Fermi level the density of states, per eV and atom and averaged over about 0.1 eV, is highest (1.14) at the lower end of that range. Within 1.5 eV of the Fermi level it is lowest (0.29) at the Fermi level."]}, "run_times": {"this_property": ["Our DFT code, r²SCAN single point with density of states (10 atoms, 363 k-points, 1,600-point k-mesh for the density of states): 15 s on 16 vCPUs (AMD EPYC)."]}}